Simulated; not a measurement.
{"formula": "BaZnF4", "space_group": "Cmc2_1", "property": "the elastic constants, and the bulk, shear and Young's moduli, in HSE06", "method": {"name": "small strains in HSE06, starting from the crystal as relaxed in HSE06", "program": "dft", "run_in": "HSE06", "as_run": ["The DFT code strained the relaxed crystal in HSE06. Its stresses are corrected for a coarse k-mesh by runs of r²SCAN."], "by_quantity": ["bulk modulus: HSE06, Hill's mean"], "in_general": "The crystal is relaxed in HSE06, with D3 dispersion if its ground state is in HSE06+D3 or has layers, chains or molecules, and strained slightly along each independent direction, in its magnetic order. Each cell's atoms are relaxed on a coarse k-mesh, and r²SCAN's change of stress on a fine one corrects for that, except in magnetic, correlated or nearly gapless insulators. The moduli are Hill's means at 0 K. The DFT code relaxes the crystal and each strained cell's atoms, and gives the stresses. Our own scripts combine them and fit the constants."}, "notes": ["The DFT code strained the relaxed crystal in HSE06. Its stresses are corrected for a coarse k-mesh by runs of r²SCAN."], "values": {"bulk_modulus_in_HSE06_in_GPa": 61, "shear_modulus_in_HSE06_in_GPa": 26, "Young's_modulus_in_HSE06_in_GPa": 67}, "structure": {"cell": {"a": 4.187, "b": 14.796, "c": 5.899}, "sites": [["Ba", "4a", 0, 0.1505, 0], ["Zn", "4a", 0, 0.4151, 0.0442], ["F", "4a", 0, 0.0785, 0.5641], ["F", "4a", 0, 0.3021, 0.2376], ["F", "4a", 0, 0.3366, 0.7717], ["F", "4a", 0, 0.469, 0.3752]], "relaxed_in": "HSE06", "starting_structure": "a measured one from the Crystallography Open Database"}, "notes_on_the_results": {"notes": ["Elastic constants in GPa (atoms relaxed under strains of about 1%, x along a and y in the plane of a and b): C₁₁ = 131, C₁₂ = 42.7, C₁₃ = 65.8, C₂₂ = 73.4, C₂₃ = 37.4, C₃₃ = 83.5, C₄₄ = 18.4, C₅₅ = 43.1, C₆₆ = 27.6.", "A polycrystal, by Hill's mean: bulk modulus 60.8 GPa, shear modulus 25.6 GPa, Young's modulus 67.4 GPa, Poisson's ratio 0.32.", "Held at the hybrid's lattice and not its own, and with its atoms relaxed, r²SCAN gives a bulk modulus of 58.1 GPa and a shear modulus of 25.8 GPa."]}, "run_times": {"this_calculation": ["r²SCAN relaxation in a fixed cell for the elastic constants, 7 runs (12 atoms, 135 k-points): from 21 s to 36 s (both of those: 6 steps) on 16 vCPUs (AMD EPYC), summing to 3.5 min.", "HSE06 relaxation in a fixed cell for the elastic constants, 6 runs (12 atoms, 36 k-points): from 1.7 min (5 steps) to 3.8 min (4 steps) on 16 vCPUs, summing to 17 min.", "r²SCAN single point for the elastic constants, 12 runs (12 atoms): from 4 s (36 k-points) to 24 s (135 k-points) on 4 vCPUs, summing to 2.2 min.", "Together these used 5.5 vCPU-hours."]}}